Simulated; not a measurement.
{"formula": "K2CoCl4", "space_group": "P2_1/m", "property": "effective masses", "method": {"name": "r²SCAN+U+rVV10 without spin–orbit coupling or phonons, as the bare bands' conductivity masses, averaged over each edge's carriers at 300 K", "program": "The DFT code and BoltzTraP2 26.3.1"}, "notes": ["A carrier's mass is the harmonic mean over directions.", "The distance to the next band is the least at one k-point, among the states within 0.1 eV of the edge.", "The masses are averaged over magnetic domains.", "The moments are held in their order, which a real crystal may have lost at 300 K. Another order, even of nearly the same energy, can halve or double a heavy mass.", "Values are capped at 50 mₑ. A heavier mass is only rough, and the interpolation's noise can make it far too light.", "These masses can depend strongly on the U, and with the same U two codes differed by a quarter in one of our tests. Real carriers in such a crystal may hop as small polarons, which are left out.", "The remaining notes are on the crystal's structure and ground state.", "In our tests on five chlorides and bromides, the gap in r²SCAN with a U was up to 1.5 eV too narrow.", "r²SCAN+U+rVV10 can choose the wrong magnetic order, or give one to a crystal that really has none."], "caution": "Some of these results are doubtful; see the notes after them.", "structure": {"cell": {"a": 6.869, "b": 6.901, "c": 8.62, "beta": 109.08}, "sites": [["K", "2e", 0.2091, 0.25, 0.0484], ["K", "2e", 0.281, 0.25, 0.573], ["Co", "2e", 0.778, 0.25, 0.2057], ["Cl", "2e", 0.5777, 0.25, 0.3684], ["Cl", "2e", 0.6007, 0.25, 0.9317], ["Cl", "4f", -0.0005, 0.4968, 0.7342]], "relaxed_in": "r²SCAN+U+rVV10 (U = 2.3 eV on Co)", "starting_structure": "a calculated one from the Alexandria database"}, "values": {"electron_mass_mₑ": "over 50", "electron_masses_by_direction_mₑ": {"at 3° from c": 27, "along b": "over 50", "at 3° from the normal to the bc plane": "over 50"}, "electron_density_of_states_mass_mₑ": 17, "effective_density_of_conduction_states_at_300_K_per_cm3": 1.7e+21, "distance_to_the_next_conduction_band_of_its_spin_eV": 0.0, "hole_mass_mₑ": 11, "hole_masses_by_direction_mₑ": {"along b": 4.7, "at 5° from c": 27, "at 5° from the normal to the bc plane": 33}, "hole_density_of_states_mass_mₑ": 10, "effective_density_of_valence_states_at_300_K_per_cm3": 8e+20, "distance_to_the_next_valence_band_of_its_spin_eV": 0.0}, "ground_state": {"method": "r²SCAN+U+rVV10", "program": "dft", "energy_above_hull_meV_per_atom": 8, "magnetic_order": "antiferromagnetic"}, "notes_on_the_results": {"notes": ["Electrons: 27.3 mₑ at 3° from c, 180 along b and 190 at 3° from the normal to the bc plane, with a harmonic mean of 63. Their density-of-states mass, with all bands and valleys, is 16.8 mₑ. At the edge's own wavevector, the next band of its spin lies 0.05 eV higher. Among the states within 0.1 eV of the edge, that vertical distance falls to zero.", "The magnetic cell is twice as large as the crystal's primitive cell. That folds the bands, so the next band can be the same one, brought from another wavevector.", "The remaining notes are on the crystal's structure and ground state.", "Another structure of this formula, a measured one (COD 2107305) in space group P2_1/c, lies 6 meV per atom below the crystal."], "on_the_method": {"known_error": "We have no test on magnets or on bands as narrow as its electrons' and holes', whose masses depend strongly on the functional and the U, and whose real carriers often hop as small polarons."}}, "run_times": {"this_property": ["r²SCAN+U+rVV10 single point with band energies, 7 runs (28 atoms, 48 k-points, spin-polarised): from 76 s (bands at 122 k-points) to 4.8 min (bands at 297 k-points) on 16 vCPUs (Intel Xeon), summing to 20 min.", "BoltzTraP2, band interpolation and Boltzmann transport (28 atoms, 26 bands, 417 irreducible k-points): 8 s on 4 vCPUs (AMD EPYC).", "Together these used 5.4 vCPU-hours."]}}